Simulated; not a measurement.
{"step": "SiH3SiH2* → SiH3* + SiH2*", "covered_by": "O*, 8 in the cell, or 5.9 a nm²", "face": "Mo₃Si(110)", "about": "Part of a network of reactions for the thermal atomic layer deposition of Mo3Si on itself. The slab was cut from the crystal at rev-vdW-DF2's lattice (a = 4.891 Å), and is 6.7 Å thick, with its lowest 44% of atoms held and Si outermost. In rev-vdW-DF2 it had the lowest surface energy of 15 endings of 5 low-index faces that aren't polar, each in its smallest cell, at chemical potentials midway between those of the film's equilibria with its two neighbouring solids. In rev-vdW-DF2's tests of this slab with Cl, CO and an adatom, a finer k-mesh than the energies' moved an energy of adsorption by up to 0.008 eV (0.5%), a wider cell (where the site was the same) by 0.005 eV (0.3%), and more held layers by 0.05 eV (3.1%), where the percentages are of those energies' mean size.", "method": "Plane-wave PAW DFT in our DFT code. rev-vdW-DF2 made the structures and vibrations, from starts that learned potentials proposed, and r²SCAN+rVV10, optB88-vdW and RPBE are single points on those structures. optB88-vdW is close kin to rev-vdW-DF2, so their agreement shows little. RPBE has no dispersion, so it binds large fragments too weakly, to the slab and to each other. A star marks what is adsorbed. Energies are electronic, with no zero-point energy unless they say so. PET-MAD ran with D3 dispersion. The slab is Mo48Si24, with its lowest 32 atoms held, in a cell of 1.35 nm² by 22.5 Å, with a dipole correction. Its k-mesh is 2×2 shifted for structures and 3×3 shifted for energies, which are extrapolated from a Gaussian smearing of 0.2 eV. Each energy had a search for lower electronic states. rev-vdW-DF2's also tested for a magnet, and the other methods have spin only where it found one. In a bond or a structure the slab's atoms are marked (s) and the layer's (l), and z is from the slab's highest atom under the layer alone. Atoms count as bonded within 1.22 times the sum of their covalent radii plus 0.1 Å, and hollows of different stacking aren't told apart. Wavenumbers are with the slab held still, so by the reduced mass the stretch of a bond to one of its atoms is too low, by up to about half where that atom is much the lighter. The layer is held still too, so the stretch of a heavy atom's bond to one of its light atoms can be several times too low. The layer's copies are spectators, and whatever the equation names is added to them. Every structure has that same count, which stay whole on the slab but are arranged anew, and its energy is taken against the layer alone, as its own search arranged it, which needn't be the lowest way. What is added can squeeze the spectators into the rest of a small cell, which can cost more than on a wide face at this coverage. Only a metal atom that is added, bare or in a complex, may bond to spectators, and not if one of its ligands is their like. Any other bond to one counts as another species, and so as another step. Whether such a layer would form, or last at a process's temperature, isn't tested here. Each reactant and product is at its lowest found, in a cell of its own with the whole layer.", "the_layer_alone_in_rev-vdW-DF2": {"copies_by_their_bonds": {"O to 2 Mo and 1 Si": 8}}, "search": "The learned potential PET-MAD began 18 scans and 40 guesses with the bonds half made, tried tops in 80 further arrangements of the spectators, and refined the lowest. DFT tried 3 of its lowest paths, and a lower one may exist. Moves between sites, of the spectators too, are taken to be faster than the step.", "known_errors": ["Against 15 barriers of small molecules on Ru, Rh, Ir and NiAl, derived from measurements (three are those of functionals that match molecular beams, one of them RPBE), the mean absolute error was 0.41 eV (46% of the mean size) in rev-vdW-DF2, 0.50 (55%) in r²SCAN+rVV10, 0.35 (39%) in optB88-vdW and 0.16 (18%) in RPBE. On average rev-vdW-DF2 put the 7 from the gas 0.56 eV (77%) too low, the 5 splittings on the surface 0.29 eV (31%) too low and the 3 recombinations 0.28 eV (22%) too high. In rev-vdW-DF2, 29 differences between them of over 0.2 eV (0.87 on average) were 58% off, and 86% had the right sign. So rev-vdW-DF2 missed our pass mark (0.2 eV and 25%, with differences under 50% off and 85% right in sign). RPBE met it. Trends between faces are barely tested. No measured case had a halogen, a precursor or a large ligand, or was on Mo or a silicide.", "That check is of clean faces. Among spectators only two values were checked, water's binding among O on Ru and CO's barrier to burning among O on Rh (with 0.44 of a layer, against the measured 0.5), and the mean absolute error was 0.18 eV (20% of the mean size) in rev-vdW-DF2, 0.33 (37%) in r²SCAN+rVV10, 0.18 (21%) in optB88-vdW and 0.27 (30%) in RPBE. These are too few for a pass.", "A lower arrangement may exist. A fragment that is no step's reactant has seldom had such a start.", "Of 161 random states and tops on covered faces, a search twice as long from another seed found one lower by over 0.1 eV for 29 (18%), by 1.12 eV at most, and only a higher one for 25. It found one for 1 of the 2 that had none.", "In 14 random cases with no spin in the narrower cells, VASP's r²SCAN+rVV10 gave the saddles' heights over their two ends within 0.008 eV of this program's on average (1.0% of their mean size), and 0.04 eV at worst."], "outcome": "The top is a saddle that was converged on DFT's forces, with a negative curvature along its mode. DFT relaxations from its two sides gave the structures before and after it. Those could stop at 0.05 eV/Å, so either may be a shelf and no true minimum.", "top_above_the_reactants_eV": {"covered": {"rev-vdW-DF2": 0.39, "r²SCAN+rVV10": 0.4, "optB88-vdW": 0.39, "RPBE": 0.41, "range": "0.02 eV, 5% of their mean size (0.01 eV without RPBE)"}, "clean": {"rev-vdW-DF2": 0.4, "r²SCAN+rVV10": 0.42, "optB88-vdW": 0.39, "RPBE": 0.42}}, "top_above_the_products_eV": {"covered": {"rev-vdW-DF2": 0.66, "r²SCAN+rVV10": 0.81, "optB88-vdW": 0.6, "RPBE": 0.65, "range": "0.21 eV, 31% of their mean size (0.21 eV without RPBE)"}, "clean": {"rev-vdW-DF2": 0.64, "r²SCAN+rVV10": 0.7, "optB88-vdW": 0.58, "RPBE": 0.61}}, "reaction_energy_eV": {"covered": {"rev-vdW-DF2": -0.27, "r²SCAN+rVV10": -0.41, "optB88-vdW": -0.21, "RPBE": -0.24, "range": "0.20 eV, 71% of their mean size (0.20 eV without RPBE)", "signs": "agree"}, "clean": {"rev-vdW-DF2": -0.24, "r²SCAN+rVV10": -0.28, "optB88-vdW": -0.19, "RPBE": -0.2}}, "rise_of_the_top_from_the_clean_face_eV": {"rev-vdW-DF2": 0.28, "r²SCAN+rVV10": 0.13, "optB88-vdW": 0.3, "RPBE": 0.37, "range": "0.24 eV, 89% of their mean size (0.17 eV without RPBE)", "signs": "agree"}, "rates": {"about": "By transition-state theory, at kT/h over the highest in free energy of the top and the two sides, with no tunnelling, diffusion or count of equivalent paths. Where two fragments meet, a constant is per site, and is to be multiplied by both coverages. The adsorbate's atoms vibrate harmonically on a rigid slab, with imaginary modes and those under 50 cm⁻¹ raised to that, which understates the entropy of what is loosely bound. They leave out the layer's own vibrations and the entropy of its arrangements.", "°C": [200, 300, 400], "forward": {"rev-vdW-DF2_zero_point_change_to_the_top_eV": -0.02, "rev-vdW-DF2_prefactor_over_the_top_at_300_°C_per_s": "7.3e+12", "log10_rate_constant_per_s": {"rev-vdW-DF2": [8.8, 9.6, 10.1], "r²SCAN+rVV10": [8.8, 9.5, 10.0], "optB88-vdW": [8.9, 9.6, 10.1], "RPBE": [8.7, 9.4, 10.0], "range": [0.2, 0.2, 0.1], "range_without_RPBE": [0.1, 0.1, 0.1]}}, "backward": {"rev-vdW-DF2_zero_point_change_to_the_top_eV": 0.02, "rev-vdW-DF2_prefactor_over_the_top_at_300_°C_per_s": "3.9e+12", "log10_rate_constant_per_s": {"rev-vdW-DF2": [5.3, 6.6, 7.5], "r²SCAN+rVV10": [3.7, 5.3, 6.4], "optB88-vdW": [6.0, 7.1, 7.9], "RPBE": [5.4, 6.7, 7.6], "range": [2.3, 1.8, 1.5], "range_without_RPBE": [2.3, 1.8, 1.5]}}}, "in_rev-vdW-DF2": {"apart": {"SiH3SiH2*": "Si to 2 Mo and 1 Si; H to 1 Mo (×2); Si to 2 Mo and 2 Si", "SiH2*": "Si to 2 Mo and 2 Si; H to 1 Mo", "SiH3*": "Si to 2 Mo and 2 Si; H to 1 Mo (×2)"}, "along_the_path": {"before": {"eV_against_the_top_on_the_structures_mesh": -0.39, "parting_Si1–Si4_Å": 2.67, "bonded": "Si to 2 Mo and 1 Si; H to 1 Mo (×2); Si to 2 Mo and 2 Si"}, "top": {"eV_against_the_top_on_the_structures_mesh": 0.0, "parting_Si1–Si4_Å": 3.27, "bonded": "Si to 2 Mo and 2 Si; H to 1 Mo (×2); Si to 2 Mo and 1 Si"}, "after": {"eV_against_the_top_on_the_structures_mesh": -0.17, "parting_Si1–Si4_Å": 3.78, "bonded": "Si to 2 Mo and 2 Si; H to 1 Mo (×2); Si to 1 Mo and 1 Si"}}, "at_the_top": {"bonds_to_the_slab_Å": {"Si1–Mo(s)": [2.44, 2.53], "Si1–Si(s)": [2.48, 2.62], "H2–Mo(s)": [1.79], "Si4–Si(s)": [2.4], "Si4–Mo(s)": [2.58, 3.17], "H7–Mo(s)": [1.82]}, "own_bonds_Å": {"Si1–H2": 1.76, "Si1–H3": 1.49, "Si4–H5": 1.5, "Si4–H6": 1.5, "Si4–H7": 1.72}, "bader_charge_e": -0.25, "bader_charges_e": {"Si1": 0.92, "H2": -0.47, "H3": -0.59, "Si4": 1.64, "H5": -0.65, "H6": -0.61, "H7": -0.48}, "work_function_eV": {"the_layer_alone": 5.3, "with_it": 5.02}, "wavenumbers_cm-1": "94i 123 151 229 282 342 435 451 514 531 583 617 638 938 973 988 1514 1630 2083 2093 2150", "to_the_nearest_spectators_Å": ["H7–O(l) 2.73", "H2–O(l) 3.84", "H7–O(l) 3.99"], "structure_Å": "Si1 0.00 0.00 1.37; H2 -0.45 1.69 1.25; H3 -0.13 0.07 2.85; Si4 2.63 -1.92 1.68; H5 2.04 -0.91 2.62; H6 3.24 -2.94 2.60; H7 4.17 -1.37 1.15; Mo(s) 0.46 -1.42 -0.57; Mo(s) -0.28 1.64 -0.54; Si(s) -1.96 -0.50 -0.06; Si(s) 2.06 0.77 -0.05; Mo(s) 3.62 -1.17 -0.57; Si(s) 2.02 -3.42 -0.08; O(l) 6.03 -3.34 0.80; O(l) -2.60 4.78 0.47; O(l) 4.62 2.53 0.51"}}, "run_times": ["a search for a fragment's layers with the learned potential PET-MAD (104 atoms): 3,660 s on 16 vCPUs (AMD EPYC).", "anneals by molecular dynamics, and relaxations with a learned potential, and not DFT (80 atoms): 89 s on one shared H100.", "relaxations with a learned potential, and not DFT (80 atoms): 2 s on one shared H100.", "rev-vdW-DF2 relaxation of a slab in our DFT code, 5 runs (80 atoms): 48 to 93 s each on 16 vCPUs (AMD EPYC).", "rev-vdW-DF2 single point on a slab in our DFT code, with a search for lower electronic states, 3 runs (80 to 87 atoms): 67 to 457 s each on 16 vCPUs (AMD EPYC, Intel Xeon).", "a search for a fragment's poses with the learned potential PET-MAD (79 atoms): 148 s on 16 vCPUs (AMD EPYC).", "a search for a step's saddles with the learned potential PET-MAD, 2 runs (79 to 87 atoms): 647 to 1,286 s each on 16 vCPUs (AMD EPYC).", "a search for a fragment's poses among spectators with the learned potential PET-MAD (87 atoms): 242 s on 16 vCPUs (AMD EPYC).", "rev-vdW-DF2 search for a saddle and its ends in our DFT code, with the learned potential PET-MAD choosing the steps (87 atoms): 939 s on 16 vCPUs (Intel Xeon).", "r²SCAN+rVV10 single point on a slab in our DFT code, with a search for lower electronic states, 2 runs (80 to 87 atoms): 158 to 190 s each on 16 vCPUs (AMD EPYC).", "optB88-vdW single point on a slab in our DFT code, with a search for lower electronic states, 2 runs (80 to 87 atoms): 61 to 97 s each on 16 vCPUs (AMD EPYC).", "RPBE single point on a slab in our DFT code, with a search for lower electronic states, 2 runs (80 to 87 atoms): 55 to 64 s each on 16 vCPUs (AMD EPYC, Intel Xeon).", "rev-vdW-DF2 force constants of an adsorbate by finite differences in our DFT code, 2 runs (87 atoms): 274 to 383 s each on 16 vCPUs (Intel Xeon)."]}